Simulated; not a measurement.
{"formula": "K2LiInF6", "space_group": "Fm-3m", "property": "electric field gradients and quadrupole couplings", "method": {"name": "r²SCAN", "program": "dft", "known_error": "In our tests on 74 crystals, 83 quadrupole couplings of various elements lay typically 10% from the measured ones, and within 25% four times in five, though small ones can be far off."}, "notes": ["The gradients are for atoms at rest. Vzz is the tensor's principal value of largest size.", "Spin–orbit coupling is left out, which can move the gradients at and beside In. In our tests it moved some heavy elements' by next to nothing, and Bi's in Bi₂Se₃ by over half.", "The remaining notes are on the crystal's structure and ground state.", "The gap of a halide in r²SCAN is typically 25 to 35% too narrow, by our tests."], "structure": {"cell": {"a": 8.207}, "sites": [["K", "8c", 0.25, 0.25, 0.25], ["Li", "4a", 0, 0, 0], ["In", "4b", 0.5, 0.5, 0.5], ["F", "24e", 0.2477, 0, 0]], "relaxed_in": "r²SCAN", "starting_structure": "a calculated one from the Materials Project"}, "values": {"sites": {"K": {"Vzz_1e21_V_per_m2": 0.0}, "Li": {"Vzz_1e21_V_per_m2": 0.0}, "In": {"Vzz_1e21_V_per_m2": 0.0}, "F": {"Vzz_1e21_V_per_m2": 7.41, "asymmetry": 0.0, "Vzz_axis": "along ⟨100⟩ (along its bonds to In and Li)"}}}, "ground_state": {"method": "r²SCAN", "program": "dft", "energy_above_hull_meV_per_atom": 0, "magnetic_order": "none"}, "notes_on_the_results": {"notes": ["Among the atoms of F, Vzz lies along 3 different directions.", "By Löwdin's projections, F's p orbital along the axis of Vzz holds 1.83 electrons, and the two across it 1.95 each on average. These counts move charge from anions to cations, so they compare only between sites with like neighbours, and to about 0.03 electron. In our tests an imbalance of under 0.2 electron followed the gradient poorly."]}, "run_times": {"this_property": ["r²SCAN single point with electric field gradients (10 atoms, 7×7×7 k-mesh): 6 s on 4 vCPUs (Intel Xeon).", "r²SCAN single point (10 atoms, 7×7×7 k-mesh): 5 s on 4 vCPUs (AMD EPYC).", "Together these used 44 vCPU-seconds."]}}